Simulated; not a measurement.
{"formula": "Cs2Pb(NO3)2Cl2", "space_group": "I4_1/amd", "property": "infrared spectrum", "method": {"name": "r²SCAN, from the harmonic vibrations at Γ and the Born charges", "program": "dft", "known_error": "In our tests of r²SCAN on 200 measured infrared and Raman lines of 41 crystals, half of the frequencies were within 1.6% and nine in ten within 7%, soft ones worst, but no intensity was compared with a measurement."}, "notes": ["By symmetry, the optical modes are 6A1g + 7B1g + B2g + 12Eg, seen in Raman spectra alone; 6A2u + 11Eu, seen in infrared spectra alone; and A1u + A2g + B1u + 6B2u, seen in neither.", "Only a few kinds of bond are examined in naming a mode's motion, so it may also stretch others.", "The lines are at their harmonic, transverse frequencies. Stability away from Γ wasn't calculated. Intensities are areas, averaged over directions and for a mole of the formula as it's written. A relative one has the largest as 100, and is null where symmetry forbids the line. Brackets give the direction of the field that is absorbed. Only the main shares of the kinetic energy are given.", "The values leave out spin–orbit coupling.", "The remaining notes are on the crystal's structure and ground state.", "The gap in r²SCAN is typically 20 to 30% too narrow, by our tests.", "With spin–orbit coupling a gap in r²SCAN is usually too narrow, so it needn't be nearer the real one than the gap without."], "values": {"infrared_active_lines": 17, "strongest_line_cm-1": 1444, "its_intensity_km_per_mol": 2423, "total_intensity_km_per_mol": 4956, "highest_polar_longitudinal_frequency_cm-1": 1499, "lines": [{"frequency_cm-1": 22, "symmetry": "Eg", "relative_intensity": null, "raman_active": true, "kinetic_energy": "Pb 43%, Cs 30%, Cl 18%"}, {"frequency_cm-1": 25, "symmetry": "Eu (⊥ c)", "relative_intensity": 0, "raman_active": false, "kinetic_energy": "Cs 71%, O 17%"}, {"frequency_cm-1": 39, "symmetry": "Eg", "relative_intensity": null, "raman_active": true, "kinetic_energy": "Cs 91%"}, {"frequency_cm-1": 47, "symmetry": "B1g", "relative_intensity": null, "raman_active": true, "kinetic_energy": "Cs 71%"}, {"frequency_cm-1": 48, "symmetry": "Eu (⊥ c)", "relative_intensity": 0, "raman_active": false, "kinetic_energy": "Pb 43%, Cs 41%"}, {"frequency_cm-1": 49, "symmetry": "B2u", "relative_intensity": null, "raman_active": false, "kinetic_energy": "Cs 94%"}, {"frequency_cm-1": 49, "symmetry": "Eg", "relative_intensity": null, "raman_active": true, "kinetic_energy": "Cs 54%, Pb 35%"}, {"frequency_cm-1": 50, "symmetry": "B1g", "relative_intensity": null, "raman_active": true, "kinetic_energy": "Pb 61%, Cs 23%"}, {"frequency_cm-1": 51, "symmetry": "A2u (∥ c)", "relative_intensity": 1, "raman_active": false, "kinetic_energy": "Cs 59%, Pb 25%"}, {"frequency_cm-1": 54, "symmetry": "Eu (⊥ c)", "relative_intensity": 0, "raman_active": false, "kinetic_energy": "O 61%, Cs 20%, N 15%", "motion": "shifts NO₃ groups"}, {"frequency_cm-1": 56, "symmetry": "A1g", "relative_intensity": null, "raman_active": true, "kinetic_energy": "Cs 94%"}, {"frequency_cm-1": 75, "symmetry": "Eu (⊥ c)", "relative_intensity": 17, "raman_active": false, "kinetic_energy": "O 53%, Cl 25%"}, {"frequency_cm-1": 75, "symmetry": "Eg", "relative_intensity": null, "raman_active": true, "kinetic_energy": "O 53%, Cl 24%"}, {"frequency_cm-1": 89, "symmetry": "Eu (⊥ c)", "relative_intensity": 5, "raman_active": false, "kinetic_energy": "Cl 84%"}, {"frequency_cm-1": 89, "symmetry": "Eg", "relative_intensity": null, "raman_active": true, "kinetic_energy": "Cl 81%"}, {"frequency_cm-1": 91, "symmetry": "A2u (∥ c)", "relative_intensity": 10, "raman_active": false, "kinetic_energy": "Pb 44%, O 30%, Cl 18%"}, {"frequency_cm-1": 92, "symmetry": "A1g", "relative_intensity": null, "raman_active": true, "kinetic_energy": "Cl 81%"}, {"frequency_cm-1": 100, "symmetry": "B2u", "relative_intensity": null, "raman_active": false, "kinetic_energy": "Cl 93%"}, {"frequency_cm-1": 102, "symmetry": "B1g", "relative_intensity": null, "raman_active": true, "kinetic_energy": "Cl 65%, O 26%"}, {"frequency_cm-1": 111, "symmetry": "Eg", "relative_intensity": null, "raman_active": true, "kinetic_energy": "O 77%, N 16%", "motion": "shifts NO₃ groups"}, {"frequency_cm-1": 114, "symmetry": "A2u (∥ c)", "relative_intensity": 0, "raman_active": false, "kinetic_energy": "Cl 68%, O 24%"}, {"frequency_cm-1": 114, "symmetry": "Eg", "relative_intensity": null, "raman_active": true, "kinetic_energy": "O 60%, Cl 19%"}, {"frequency_cm-1": 116, "symmetry": "Eu (⊥ c)", "relative_intensity": 0, "raman_active": false, "kinetic_energy": "O 53%, Cl 18%, Cs 18%"}, {"frequency_cm-1": 116, "symmetry": "A2g", "relative_intensity": null, "raman_active": false, "kinetic_energy": "O 100%", "motion": "turns NO₃ groups"}, {"frequency_cm-1": 117, "symmetry": "B2g", "relative_intensity": null, "raman_active": true, "kinetic_energy": "O 100%", "motion": "turns NO₃ groups"}, {"frequency_cm-1": 130, "symmetry": "B1u", "relative_intensity": null, "raman_active": false, "kinetic_energy": "O 100%", "motion": "turns NO₃ groups"}, {"frequency_cm-1": 130, "symmetry": "A1u", "relative_intensity": null, "raman_active": false, "kinetic_energy": "O 100%", "motion": "turns NO₃ groups"}, {"frequency_cm-1": 131, "symmetry": "Eu (⊥ c)", "relative_intensity": 9, "raman_active": false, "kinetic_energy": "O 75%, Cl 19%", "motion": "turns NO₃ groups"}, {"frequency_cm-1": 135, "symmetry": "Eg", "relative_intensity": null, "raman_active": true, "kinetic_energy": "O 49%, Cl 46%"}, {"frequency_cm-1": 137, "symmetry": "Eu (⊥ c)", "relative_intensity": 5, "raman_active": false, "kinetic_energy": "O 69%, Cl 29%", "motion": "turns NO₃ groups"}, {"frequency_cm-1": 147, "symmetry": "A1g", "relative_intensity": null, "raman_active": true, "kinetic_energy": "O 67%, N 19%", "motion": "shifts NO₃ groups"}, {"frequency_cm-1": 147, "symmetry": "B2u", "relative_intensity": null, "raman_active": false, "kinetic_energy": "O 72%, N 22%", "motion": "shifts NO₃ groups"}, {"frequency_cm-1": 152, "symmetry": "B1g", "relative_intensity": null, "raman_active": true, "kinetic_energy": "O 37%, Pb 26%, Cl 24%"}, {"frequency_cm-1": 202, "symmetry": "Eg", "relative_intensity": null, "raman_active": true, "kinetic_energy": "O 94%", "motion": "turns NO₃ groups"}, {"frequency_cm-1": 722, "symmetry": "Eg", "relative_intensity": null, "raman_active": true, "kinetic_energy": "O 95%", "motion": "bends NO₃ groups"}, {"frequency_cm-1": 723, "symmetry": "Eu (⊥ c)", "relative_intensity": 0, "raman_active": false, "kinetic_energy": "O 95%", "motion": "bends NO₃ groups"}, {"frequency_cm-1": 725, "symmetry": "A2u (∥ c)", "relative_intensity": 2, "raman_active": false, "kinetic_energy": "O 92%", "motion": "bends NO₃ groups"}, {"frequency_cm-1": 727, "symmetry": "B1g", "relative_intensity": null, "raman_active": true, "kinetic_energy": "O 93%", "motion": "bends NO₃ groups"}, {"frequency_cm-1": 731, "symmetry": "B2u", "relative_intensity": null, "raman_active": false, "kinetic_energy": "O 93%", "motion": "bends NO₃ groups"}, {"frequency_cm-1": 731, "symmetry": "A1g", "relative_intensity": null, "raman_active": true, "kinetic_energy": "O 93%", "motion": "bends NO₃ groups"}, {"frequency_cm-1": 823, "symmetry": "Eu (⊥ c)", "relative_intensity": 2, "raman_active": false, "kinetic_energy": "N 77%, O 23%", "motion": "bends NO₃ groups"}, {"frequency_cm-1": 826, "symmetry": "Eg", "relative_intensity": null, "raman_active": true, "kinetic_energy": "N 77%, O 23%", "motion": "bends NO₃ groups"}, {"frequency_cm-1": 1070, "symmetry": "B1g", "relative_intensity": null, "raman_active": true, "kinetic_energy": "O 99%", "motion": "stretches N–O symmetrically"}, {"frequency_cm-1": 1070, "symmetry": "A1g", "relative_intensity": null, "raman_active": true, "kinetic_energy": "O 99%", "motion": "stretches N–O symmetrically"}, {"frequency_cm-1": 1070, "symmetry": "A2u (∥ c)", "relative_intensity": 1, "raman_active": false, "kinetic_energy": "O 99%", "motion": "stretches N–O symmetrically"}, {"frequency_cm-1": 1071, "symmetry": "B2u", "relative_intensity": null, "raman_active": false, "kinetic_energy": "O 99%", "motion": "stretches N–O symmetrically"}, {"frequency_cm-1": 1326, "symmetry": "Eg", "relative_intensity": null, "raman_active": true, "kinetic_energy": "N 72%, O 28%", "motion": "stretches N–O antisymmetrically"}, {"frequency_cm-1": 1334, "symmetry": "Eu (⊥ c)", "relative_intensity": 50, "raman_active": false, "kinetic_energy": "N 72%, O 28%", "motion": "stretches N–O antisymmetrically"}, {"frequency_cm-1": 1444, "symmetry": "A2u (∥ c)", "relative_intensity": 100, "raman_active": false, "kinetic_energy": "N 70%, O 30%", "motion": "stretches N–O antisymmetrically"}, {"frequency_cm-1": 1449, "symmetry": "B1g", "relative_intensity": null, "raman_active": true, "kinetic_energy": "N 70%, O 30%", "motion": "stretches N–O antisymmetrically"}, {"frequency_cm-1": 1450, "symmetry": "A1g", "relative_intensity": null, "raman_active": true, "kinetic_energy": "N 70%, O 30%", "motion": "stretches N–O antisymmetrically"}, {"frequency_cm-1": 1500, "symmetry": "B2u", "relative_intensity": null, "raman_active": false, "kinetic_energy": "N 70%, O 30%", "motion": "stretches N–O antisymmetrically"}]}, "structure": {"origin_choice": 2, "cell": {"a": 5.714, "c": 32.814}, "sites": [["Cs", "8e", 0, 0.25, 0.3019], ["Pb", "4a", 0, 0.75, 0.125], ["N", "8e", 0, 0.25, 0.7778], ["Cl", "8e", 0, 0.25, 0.1153], ["O", "8e", 0, 0.25, 0.0099], ["O", "16h", 0, 0.0598, 0.7974]], "relaxed_in": "r²SCAN", "starting_structure": "a measured one from the Crystallography Open Database"}, "ground_state": {"method": "r²SCAN", "program": "dft", "energy_above_hull_meV_per_atom": 0, "magnetic_order": "none"}, "notes_on_the_results": {"notes": ["The Born charges, as means over directions and each element's atoms, are 1.35 for Cs, 3.61 for Pb, 1.89 for N, −1.64 for Cl and −1.13 for O. A line's dipole needn't follow from the mean Born charges, since their principal values run from 0.24 to 3.21 for N, from −3.30 to −0.76 for Cl and from −2.25 to −0.37 for O."]}, "run_times": {"this_property": ["r²SCAN DFPT Γ-point phonons, permittivity and Born charges with their ground state (26 atoms, 25 k-points, 6×6×6 k-mesh for the density and further k-points of its own for the field's response): 2.3 min on 16 vCPUs (AMD EPYC).", "r²SCAN DFPT Γ-point phonons with their ground state (26 atoms, 100 k-points): 1.8 min on 16 vCPUs (AMD EPYC).", "Together these used 66 vCPU-minutes."]}}